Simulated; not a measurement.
{"guest": "Br", "face": "CoAl(110)", "about": "Br in place of Al, from the face inwards. That bears on whether it gathers at the face of a growing film of CoAl, or is buried in it. The face was cut from the crystal with a = 2.84 Å, with Al and Co outermost. It's the face that NiAl and RhAl have lowest in rev-vdW-DF2, and its surface energy is 5% above that of CoAl's own lowest, (210), at the middle of the film's range of chemical potentials. In r²SCAN+rVV10 a thinner clean slab has a lower magnetic state, which isn't used.", "method": "Plane-wave PAW DFT in VASP 6.6.1, with its usual datasets at 450 eV. rev-vdW-DF2 made the structures, from the proposals of the learned potential PET-MAD. RPBE, BEEF-vdW and r²SCAN+rVV10 are single points on those, with all lengths scaled to each one's own lattice. The face is an ideal one, in a small cell with no other defect, and energies are electronic unless they say otherwise. The slab is Al36Co36, 10.1 Å thick with its lowest 24 atoms held, in a cell of 0.68 nm² by 23.5 Å. Its k-mesh is 3×3 for structures and 4×4 shifted for energies, which are extrapolated from a Gaussian smearing of 0.2 eV, and have a dipole correction. The slab's runs have no spin, and each state was tested for a magnet from one start in rev-vdW-DF2. Against rev-vdW-DF2's, lengths are +1.3% in RPBE, +0.7% in BEEF-vdW, -0.7% in r²SCAN+rVV10. The guest is counted from HBr less ½ H2, in the gas, and the atom that it replaces from solid Al, which needn't be in equilibrium with this compound.", "search": "One Al atom was replaced in each of 3 of its planes. At each site, PET-MAD relaxed 32 starts up to 1.5 Å off the site, and DFT the lowest one or two that stayed within 2.4 Å of it and left the other atoms on theirs. Any structure in which whole planes of the film had slid was set aside, even if lower, since these values are for the unfaulted film. The guest may be lower between the atoms, on top of the face, or where a neighbour has filled the site, none of which is sought here, and nor is any barrier.", "known_errors": ["Our check against measurements, mostly quoted ones, had only lone atoms in pure metals, with no halogen and only two on a lattice site. It added the interstitials' zero-point energies. For the deepest H's energy against the enthalpy of solution in the bulk, in 14 cases (H), rev-vdW-DF2 was off by a mean 0.11 eV (24% of their mean size), and by 21% in the changes between them, which met our mark. The first figure is 42% in RPBE, 52% in BEEF-vdW and 23% in r²SCAN+rVV10. For the face's state against the deepest, beside the enthalpy of segregation, in 15 cases (C, S, Si and H), rev-vdW-DF2 was off by a mean 0.29 eV (23% of their mean size), and by 56% in the changes between them, which missed our mark. The first figure is 25% in RPBE, 25% in BEEF-vdW and 30% in r²SCAN+rVV10. Those on a lattice site were off by 0.70 eV (50%) and 0.75 eV (79%), against measurements that we had marked beforehand as weak.", "In random samples, the differences between a case's states and tops moved by a mean 0.01 eV (1% of their mean size) and at most 0.10 eV, in 174 cases, with two more k-points each way in rev-vdW-DF2. Lone atoms' formation energies then moved by a mean 0.01 eV (1% of their mean size) and at most 0.14 eV, in 171 cases. The Bader charges' grid wasn't tested.", "Our DFT code, a second code with its own datasets, differed on the energies between states and tops by a mean 0.02 eV (1% of their mean size) and at most 0.14 eV, in 122 cases, and in r²SCAN+rVV10 by a mean 0.02 eV (1% of their mean size) and at most 0.15 eV, in 122 cases. It didn't repeat the formation energies.", "On lattice sites, a larger slab moved those differences in rev-vdW-DF2 by a mean 0.11 eV (13% of their mean size) and at most 0.53 eV, in 18 cases, and the formation energies by a mean 0.09 eV (5% of their mean size) and at most 0.59 eV, in 20 cases.", "Between the atoms, a larger slab moved those differences in rev-vdW-DF2 by a mean 0.08 eV (4% of their mean size) and at most 0.37 eV, in 9 cases, and the formation energies by a mean 0.05 eV (4% of their mean size) and at most 0.20 eV, in 9 cases.", "With three times the starts, on the same potential, 1 of 119 states and 1 of 15 tops were new or over 0.05 eV lower."], "sites": [{"site_under_the_outermost_atoms_Å": 0.0, "the_guest_lies": "beside or over the vacancy, rather than in it", "formation_energy_eV": {"rev-vdW-DF2": 0.98, "RPBE": 1.33, "BEEF-vdW": 1.06, "r²SCAN+rVV10": 1.11, "range": "0.35 eV, 31% of their mean size", "signs": "agree"}, "energy_over_that_at_4.1_Å_eV": {"rev-vdW-DF2": -4.34, "RPBE": -4.59, "BEEF-vdW": -4.69, "r²SCAN+rVV10": -5.23, "range": "0.89 eV, 19% of their mean size", "signs": "agree"}, "in_rev-vdW-DF2": {"move_off_the_site_Å": 1.84, "height_over_the_clean_face's_outermost_atoms_Å": 1.5, "nearest_neighbours_Å": {"Co": [2.36, 2.36]}, "bader_charge_e": -0.39, "largest_move_of_a_film_atom_Å": 0.14, "it_and_its_neighbours_Å": "Br 0.00 0.00 1.50; Co 0.49 1.61 -0.15; Co 1.38 -0.97 -0.16"}}, {"site_under_the_outermost_atoms_Å": 2.1, "the_guest_lies": "in the site", "formation_energy_eV": {"rev-vdW-DF2": 4.52, "RPBE": 5.2, "BEEF-vdW": 5.0, "r²SCAN+rVV10": 5.33, "range": "0.81 eV, 16% of their mean size", "signs": "agree"}, "energy_over_that_at_4.1_Å_eV": {"rev-vdW-DF2": -0.81, "RPBE": -0.72, "BEEF-vdW": -0.75, "r²SCAN+rVV10": -1.02, "range": "0.30 eV, 36% of their mean size", "signs": "agree"}, "in_rev-vdW-DF2": {"move_off_the_site_Å": 0.3, "height_over_the_clean_face's_outermost_atoms_Å": -1.82, "nearest_neighbours_Å": {"Co": [2.25, 2.25, 2.46, 2.46, 2.46, 2.46]}, "bader_charge_e": -0.41, "largest_move_of_a_film_atom_Å": 0.26, "it_and_its_neighbours_Å": "Br 0.00 0.00 -1.82; Co -0.50 1.41 -0.14; Co 0.50 -1.41 -0.14; Co -1.40 -2.00 -2.13; Co 1.40 2.00 -2.13; Co -2.35 0.68 -2.12; Co 2.35 -0.67 -2.12"}}, {"site_under_the_outermost_atoms_Å": 4.1, "the_guest_lies": "in the site", "formation_energy_eV": {"rev-vdW-DF2": 5.32, "RPBE": 5.93, "BEEF-vdW": 5.75, "r²SCAN+rVV10": 6.35, "range": "1.03 eV, 18% of their mean size", "signs": "agree"}, "in_rev-vdW-DF2": {"move_off_the_site_Å": 0.12, "height_over_the_clean_face's_outermost_atoms_Å": -4.0, "nearest_neighbours_Å": {"Co": [2.37, 2.37, 2.47, 2.47, 2.47, 2.47, 2.58, 2.58], "Al": [2.88, 2.88]}, "bader_charge_e": -0.41, "largest_move_of_a_film_atom_Å": 0.13, "it_and_its_neighbours_Å": "Br 0.00 0.00 -4.00; Co 0.47 -1.33 -2.10; Co -0.47 1.34 -2.10; Co 1.42 2.02 -4.11; Co -1.43 -2.02 -4.11; Co 2.38 -0.67 -4.11; Co -2.38 0.67 -4.11; Co 0.48 -1.35 -6.15; Co -0.48 1.35 -6.15; Al -1.95 -0.69 -2.01; Al 1.95 0.69 -2.01"}}], "run_times": ["rev-vdW-DF2 single points on a crystal at several volumes in VASP, 2 runs (1 to 2 atoms): 338 to 364 s each on 16 vCPUs (AMD EPYC).", "RPBE single points on a crystal at several volumes in VASP, 2 runs (1 to 2 atoms): 19 to 24 s each on 16 vCPUs (AMD EPYC).", "BEEF-vdW single points on a crystal at several volumes in VASP, 2 runs (1 to 2 atoms): 347 to 388 s each on 16 vCPUs (AMD EPYC).", "r²SCAN+rVV10 single points on a crystal at several volumes in VASP, 2 runs (1 to 2 atoms): 83 to 100 s each on 16 vCPUs (AMD EPYC).", "a search with the learned potential PET-MAD, 4 runs (72 atoms): 51 to 82 s each on 16 vCPUs (AMD EPYC).", "rev-vdW-DF2 relaxation of a slab in VASP, with the learned potential PET-MAD choosing the steps, 6 runs (72 atoms): 583 to 1,152 s each on 16 vCPUs (AMD EPYC).", "rev-vdW-DF2 single point on a slab in VASP, with Bader's charges by critic2, 5 runs (72 atoms): 566 to 681 s each on 16 vCPUs (AMD EPYC, Intel Xeon).", "RPBE, BEEF-vdW and r²SCAN+rVV10 single points on a slab in VASP, 4 runs (72 atoms): 1,970 to 3,101 s each on 16 vCPUs (AMD EPYC).", "rev-vdW-DF2 test for spin in VASP, 4 runs (72 atoms): 2,552 to 10,053 s each on 16 vCPUs (AMD EPYC, Intel Xeon).", "rev-vdW-DF2 relaxation of a molecule, and its single points in four functionals, in VASP, 2 runs (2 atoms): 132 to 145 s each on 16 vCPUs (AMD EPYC)."]}